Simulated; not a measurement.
{"formula": "K2RuO3(OH)2", "space_group": "P2_12_12_1", "property": "magnetic ground state among collinear orders", "method": {"name": "r²SCAN", "program": "dft", "known_error": "On insulators without a U in our tests, it told rightly whether a magnet has a net moment or is an antiferromagnet in 124 of 135, missed measured ordered moments by 0.4 μB on average, and gave an order to 9 of 22 that really have none. Its competing phases and elements may have used one too. Put on one zero, their energies agreed within 0.13 meV per atom in nine of ten, but about one magnetic run in fifty ended in another state."}, "notes": ["The moments are spins alone, and a site's is that within a sphere whose radius is about 0.4 of its atom's shortest bond. That holds only a third to three quarters of a 4d or 5d ion's spin.", "A label such as O2 counts that element's sites, in the structure's order."], "caution": "Some of these results are doubtful; see the notes after them.", "values": {"magnetic_order": "antiferromagnetic", "kind_of_order_is_decided_in_this_method": true, "net_moment_μB_per_formula_unit": 0.0, "site_moments_μB": {"Ru": [0.8, -0.8], "O2": [0.2, -0.2], "O3": [0.19, -0.19], "O5": [0.19, -0.19]}, "list_of_orders": [{"order": "the ground state's order (spins opposed in none of the Ru–Ru pairs at 4.98 Å, all at 5.15 Å and all at 5.72 Å)", "energy_meV_per_magnetic_atom": -0.8}, {"order": "spins opposed in none of the Ru–Ru pairs at 4.98 Å, half at 5.15 Å and half at 5.72 Å", "energy_meV_per_magnetic_atom": -0.3}, {"order": "spins opposed in half of the Ru–Ru pairs at 4.98 Å, all at 5.15 Å and half at 5.72 Å", "energy_meV_per_magnetic_atom": -0.3}, {"order": "spins opposed in half of the Ru–Ru pairs at 4.98 Å, half at 5.15 Å and none at 5.72 Å", "energy_meV_per_magnetic_atom": -0.2}, {"order": "parallel spins", "energy_meV_per_magnetic_atom": 0}, {"order": "spins opposed in all of the Ru–Ru pairs at 4.98 Å, all at 5.15 Å and none at 5.72 Å", "energy_meV_per_magnetic_atom": 0.1}]}, "structure": {"cell": {"a": 6.733, "b": 7.957, "c": 10.454}, "sites": [["K", "4a", 0.0386, 0.2395, 0.1895], ["K", "4a", 0.1328, 0.896, 0.9576], ["Ru", "4a", 0.0933, 0.4372, 0.8803], ["O", "4a", 0.0212, 0.5399, 0.0509], ["O", "4a", 0.1351, 0.238, 0.9442], ["O", "4a", 0.1453, 0.9896, 0.6778], ["O", "4a", 0.1728, 0.3431, 0.7057], ["O", "4a", 0.2024, 0.4253, 0.3705], ["H", "4a", 0.1434, 0.5736, 0.0949], ["H", "4a", 0.1514, 0.222, 0.7079]], "relaxed_in": "r²SCAN", "starting_structure": "a measured one from the Crystallography Open Database"}, "ground_state": {"method": "r²SCAN", "program": "dft", "energy_above_hull_meV_per_atom": 0}, "notes_on_the_results": {"notes": ["By their coarse meshes of k-points, the list's energies can be several meV off.", "The lowest orders that were compared lie within 1 meV per magnetic atom of each other, so in this method the crystal would order only below about 10 K, if at all, unless other pairs of spins couple more strongly.", "Spins are parallel out to 4.98 Å, and opposed in all of the Ru–Ru pairs at 5.15 Å and in all at 5.72 Å. The spins form alternating (010) layers, 1.0 to 3.0 Å apart.", "This is the lowest state found from 13 collinear starts. The list's distances and energies, per Ru, are from rougher runs with fewer k-points, on the structure relaxed from parallel spins. With the full k-points, and relaxed only where that promised a gain, this state lies 0.8 meV per Ru below parallel spins. Relaxing this order promised next to no gain, so its structure is the one to which the parallel start relaxed. The list leaves out further states, from −0.1 up.", "Without a U, the gap in r²SCAN of a compound with moments on an open d shell can be several times too narrow.", "The ground state leaves out spin–orbit coupling, which is strong on Ru, and can change or remove the moments, and with them the order and any gap."]}}